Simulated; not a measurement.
{"formula": "Rb6HgS4", "space_group": "P6_3mc", "property": "lattice thermal conductivity", "of": {"temperature_K": 600}, "method": {"name": "the phonons' Boltzmann equation with three-phonon, four-phonon and isotope scattering, and wave-like tunnelling between branches, on forces from r²SCAN+rVV10", "program": "The DFT code, phono3py 4.13 and FourPhonon 1.3, with our own scripts for the force constants", "known_error": "In our tests near 300 K, some in PBEsol, crystals that were too anharmonic for this method or had imaginary modes came out at 0.3 to 4 times the measured value."}, "notes": ["The crystal is taken as perfectly ordered, and any mixing of its elements on one kind of site, as in a solid solution, would usually lower the conductivity, and greatly if their masses differ widely.", "An element's sites are numbered in the order in which the structure lists them.", "Wavevectors q are in the reciprocal axes of the conventional cell.", "The values leave out spin–orbit coupling.", "The remaining notes are on the crystal's structure and ground state.", "The gap in r²SCAN+rVV10 is typically 20 to 30% too narrow, by our tests."], "caution": "Some of these results are doubtful; see the notes after them.", "values": {"conductivity_W_per_m_K": null}, "structure": {"cell": {"a": 10.343, "c": 7.876}, "sites": [["Rb", "6c", 0.1488, 0.8512, 0], ["Rb", "6c", 0.4732, 0.5268, 0.3212], ["Hg", "2b", "1/3", "2/3", 0.6987], ["S", "2b", "1/3", "2/3", 0.0344], ["S", "6c", 0.1937, 0.8063, 0.5999]], "relaxed_in": "r²SCAN+rVV10", "starting_structure": "a calculated one from the Materials Project"}, "ground_state": {"method": "r²SCAN+rVV10", "program": "dft", "energy_above_hull_meV_per_atom": 0, "magnetic_order": "none"}, "notes_on_the_results": {"notes": ["The conductivity isn't settled, since in displacements as large as thermal motion's at 600 K the cubic forces are 45.7% of the harmonic ones, and we trust force constants of the lattice at rest only up to 30%. The fitted force constants give no imaginary phonon.", "Its phonons' widths are on average 10.5% of their frequencies, where we trust this perturbation theory only up to 8%. The solution itself came to 0.43 W/(m K), as a mean over directions. That and the figures below may be far off, and count as no values. In our tests, crystals that were too anharmonic mostly came out at 0.4 to 0.9 times their measured conductivities, but CuI at 4 times. The force constants were fitted to the forces in 64 randomly displaced supercells, with Born charges found by perturbation theory with r²SCAN.", "By direction, the solution came to 0.43 W/(m K) in the plane of a and b, and 0.43 along c.", "The heat capacity is 1.24 MJ/(m³ K). In displacements as large as classical thermal motion's, the cubic forces are 46% of the harmonic ones. The strongest bonds set that figure, which says little of a loosely held atom. Over all the modes, most of which carry little heat, the phonons' widths are on average 10.5% of their frequencies. Four-phonon collisions make 18% of the scattering of those that carry the heat.", "Half of the heat is carried by phonons below 22 cm⁻¹, and nine tenths below 50, in a spectrum that reaches 251 and whose widest gap runs from 108 to 144. Half is carried by free paths of over 12 nm, in modes that hold 0.48% of the heat capacity. Half is carried by phonons that are faster than 1.4 km/s, and half by those that live longer than 7.5 ps. These medians follow whichever modes still carry the heat, so more scattering can raise them.", "By frequency, in steps of 10 cm⁻¹ from zero, the shares of the heat are 12, 35, 24, 12, 7, 2, 1 and 1%, with 5% above 80. By branch, counted from the lowest at each wavevector, the first 6 carry 26, 24, 28, 2, 2 and 3%, and the other 60 together 15%.", "These are the 8 modes with the largest shares of the heat on this mesh of 343 wavevectors, each with its number of equivalent wavevectors, its frequency, speed and lifetime, and their joint share: branch 3 at q = (1/7, 0, 0), ×6, 17 cm⁻¹, 3.1 km/s, 14 ps, 8.8%; branch 3 at q = (1/7, 0, 1/7), ×12, 24 cm⁻¹, 2.7 km/s, 7.6 ps, 6.8%; branch 1 at q = (1/7, 0, 1/7), ×12, 12 cm⁻¹, 1.4 km/s, 26 ps, 6.4%; branch 2 at q = (1/7, 0, 0), ×6, 9 cm⁻¹, 1.6 km/s, 29 ps, 4.7%; branch 1 at q = (1/7, 0, 0), ×6, 9 cm⁻¹, 1.6 km/s, 25 ps, 4.0%; branch 2 at q = (1/7, 0, 1/7), ×12, 13 cm⁻¹, 1.5 km/s, 14 ps, 3.8%; branch 3 at q = (0, 0, 1/7), ×2, 16 cm⁻¹, 2.6 km/s, 20 ps, 3.6%; branch 3 at q = (1/7, 1/7, 0), ×6, 28 cm⁻¹, 2.6 km/s, 6.6 ps, 2.1%. The modes nearest Γ also stand for the longer waves that the mesh misses, so their shares, and those of the lowest frequencies, depend on the mesh. The four-phonon rates are sampled at random, so the lifetime and share of a mode that is scattered mostly that way can be far off.", "It would be 15% higher without four-phonon scattering, the same with one isotope of each element, and the same by relaxation times. Tunnelling between modes gives 38% of it, or 0.16 W/(m K), which is left out of the shares of the heat above. Our own correction for the longest sound waves, which phono3py's mesh samples poorly, gives 11% of the conductivity. In grains of 100 nm, whose walls scatter every phonon, it is 0.38 W/(m K), or 88% as much. That includes 0.16 W/(m K) of tunnelling, which was calculated again with the walls' scattering added to the modes' widths. Of the heat in those grains, tunnelling aside, half is carried below 24 cm⁻¹ and nine tenths below 56, and the lowest three branches carry 74%. Tunnelling isn't calculated again for the mean values without four-phonon scattering and with one isotope of each element, but is held at 0.16 W/(m K).", "By the fitted force constants, the lowest optical mode at Γ is 42 cm⁻¹, moving the atoms mostly perpendicular to c, with 82% of its kinetic energy on Rb (58% on Rb1 and 24% on Rb2) and 12% on S; and the lowest mode of the waves that double the cell, at M, is 23 cm⁻¹, moving the atoms mostly perpendicular to c, with 54% of its kinetic energy on Rb (27% on Rb1 and 26% on Rb2), 33% on Hg and 13% on S. Under 40 cm⁻¹ the fit can be off by tens of cm⁻¹, and can hide a weak instability. A mode can be low because its atoms are heavy, so these shares needn't show which atom is held most loosely.", "At 600 K its phonons are strongly damped. Heat then also shifts their frequencies, which is left out, and can change the value by a third or more.", "A separate calculation of its harmonic spectrum, by frozen waves, found no imaginary mode at its own wavevectors."]}, "run_times": {"this_property": ["Drawing of randomly displaced supercells: 1 s on 4 vCPUs (AMD EPYC).", "r²SCAN+rVV10 single point, 68 runs: from 11 s (66 atoms, 4 k-points) to 71 s (110 atoms, 2×2×2 k-mesh) on 16 vCPUs (AMD EPYC), summing to 28 min.", "r²SCAN DFPT permittivity and Born charges with their ground state (22 atoms, 36 k-points, further k-points of its own for the field's response): 36 s on 16 vCPUs (AMD EPYC).", "phono3py and FourPhonon, phonon Boltzmann transport with three-phonon scattering and randomly sampled four-phonon processes, after a fit of force constants to given forces (22 atoms, 343 three-phonon q-points): 2.9 min on 16 vCPUs (AMD EPYC).", "Together these used 8.3 vCPU-hours."]}}